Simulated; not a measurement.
{"formula": "Ag2Nb(S2)(P2S6)", "space_group": "Pnma", "property": "the gap and the moments in a hybrid functional", "method": {"name": "a hybrid functional, starting from the crystal as relaxed in r²SCAN", "program": "dft", "settings": {"hybrid": "r2SCANh"}, "run_in": "r²SCANh", "as_run": ["The DFT code calculated the crystal as relaxed in r²SCAN, with no atom moved, in r²SCANh, which has 10% exact exchange at every range, with the rest of exchange and correlation from r²SCAN."], "in_general": "Bands and any moments are made self-consistent in the hybrid from the ground state's magnetic order, with atoms held and without spin–orbit coupling. The less a crystal screens, the more exact exchange it needs. In our tests against 125 nonmagnetic solids' measured gaps, HSE06 was mostly nearer where PBE0 gave under 5 eV, which averaged 0.5 too wide. PBE0 was nearer above. Beyond 6.5 eV both fell short. The DFT code gives the levels and the moments, and our own scripts find the band edges among them."}, "notes": ["The DFT code calculated the crystal as relaxed in r²SCAN, with no atom moved, in r²SCANh, which has 10% exact exchange at every range, with the rest of exchange and correlation from r²SCAN."], "values": {"band_gap_by_r²SCANh_in_eV": 2.56}, "structure": {"cell": {"a": 12.395, "b": 26.633, "c": 6.813}, "sites": [["Ag", "8d", 0.0819, 0.0552, -0.0039], ["Ag", "8d", 0.1559, 0.0395, 0.5436], ["Nb", "8d", 0.1385, 0.696, 0.9753], ["P", "8d", 0.1128, 0.6064, 0.3172], ["P", "8d", 0.1646, 0.6073, 0.6352], ["S", "4c", 0.0268, 0.25, 0.049], ["S", "4c", 0.1963, 0.25, 0.5051], ["S", "4c", 0.2911, 0.25, 0.7453], ["S", "4c", 0.4335, 0.25, 0.2084], ["S", "8d", 0.0136, 0.6644, 0.2591], ["S", "8d", 0.0284, 0.6215, 0.7892], ["S", "8d", 0.0373, 0.538, 0.2902], ["S", "8d", 0.2469, 0.541, 0.6813], ["S", "8d", 0.2373, 0.166, 0.1872], ["S", "8d", 0.2475, 0.6206, 0.1576]], "relaxed_in": "r²SCAN", "starting_structure": "a measured one from the Crystallography Open Database"}, "notes_on_the_results": {"notes": ["Band gap (r²SCANh): 2.56 eV, indirect, from Γ to a point near k = (0, 0, 0.17). At their nearest, the two edges' k-points lie 0.15 Å⁻¹ apart. The least direct gap is 2.60 eV, at Γ. r²SCAN's own gap is 1.91 eV, and its least direct gap is 1.94 eV. Here k is in the reciprocal axes of the conventional cell."]}, "run_times": {"this_calculation": ["r²SCANh single point with band energies (104 atoms, 4 k-points, bands at 1 k-point): 3.5 min on 32 vCPUs (AMD EPYC)."]}}